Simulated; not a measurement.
{"formula": "CaMg9Al3", "space_group": "C2/m", "property": "Bader charges", "method": {"name": "r²SCAN, with Bader's analysis of the density", "program": "our DFT code", "known_error": "In our tests on over 100 crystals, our DFT code's and VASP's mean charges of an element differed by 0.01 e in the median, and by about 0.3 e at most, in perchlorates, where our DFT code's match a calculation with all the electrons."}, "notes": ["Sites are numbered by element in the order of the structure's list, and are given only where an element's atoms differ by 0.05 e or more.", "A Bader charge is not an oxidation state: in a salt it's usually smaller, and in an alloy it also counts how the atoms share the space.", "Our own script averages the atoms' charges, and gives any maximum of the density on a bond between two like atoms of a non-metal or metalloid to those atoms.", "Electrons between the atoms, as in an electride, count as an atom's unless the density has a maximum there."], "values": {"mean_charges_e": {"Ca": 1.31, "Mg": 1.03, "Al": -3.35}, "charges_of_unlike_sites_e": {"Mg1": 0.91, "Mg2": 1.02, "Mg3": 1.07, "Al1": -4.88, "Al2": -2.58}, "mean_basin_volumes_Å3": {"Ca": 17.1, "Mg": 12.2, "Al": 51.8}, "electrons_outside_the_atoms_per_formula_unit": 0.54}, "structure": {"cell": {"a": 5.665, "b": 14.245, "c": 7.656, "beta": 111.38}, "sites": [["Ca", "2a", 0, 0, 0], ["Mg", "2c", 0, 0, 0.5], ["Mg", "8j", 0.1027, 0.3912, 0.2124], ["Mg", "8j", 0.1748, 0.1779, 0.3483], ["Al", "2d", 0, 0.5, 0.5], ["Al", "4e", 0.25, 0.25, 0]], "relaxed_in": "r²SCAN", "starting_structure": "a calculated one from the Alexandria database"}, "ground_state": {"method": "r²SCAN", "program": "our DFT code", "energy_above_hull_meV_per_atom": 35, "magnetic_order": "none"}, "notes_on_the_results": {"notes": ["The density has maxima away from the nuclei, whose 0.54 electrons per formula unit belong to no atom.", "The basins leave out 2% of the cell, where the density is under 0.001 electrons per bohr³ or belongs to no atom."]}, "run_times": {"this_property": ["Our DFT code, r²SCAN single point with Bader charges (13 atoms, 375 k-points): 23 s on 16 vCPUs (AMD EPYC)."]}}